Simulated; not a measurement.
{"formula": "VSi2", "space_group": "P6_422", "property": "surface energy and work function", "of": {"face": "(1 0 -1 1)", "termination": "half a plane of Si, with Si at 0.60 Å beneath it as cut"}, "method": {"name": "r²SCAN on a slab", "program": "dft", "known_error": "In our r²SCAN tests, work functions were 0.2 eV too low on average and up to 0.7 (37 faces of 16 crystals), and five elements' mean surface energies within 21% of measurement; compounds' are untested."}, "notes": ["The surface stress is rough: in our test on one face of a metal, it went from 0.8 to 1.9 N/m with the mesh and the thickness.", "The cut leaves half of one plane on each side, and a face that ends in a whole plane can have very different values. The measurements needn't be of this ending.", "The cut breaks 29.7 Si–Si (2.46 to 2.65 Å), 29.7 V–Si (2.49 to 2.65 Å) and 5.9 V–V (3.09 Å) bonds per nm², for the two new faces together.", "The slab is bare and stoichiometric. A learned potential (PET-OMat) chose its cut and starting positions, from which r²SCAN relaxed it. A reconstruction may have been missed, and no other thickness was tried."], "caution": "The crystal's structure or ground state is in some doubt; see the notes after the results.", "structure": {"cell": {"a": 4.53, "c": 6.325}, "sites": [["V", "3c", 0.5, 0, 0], ["Si", "6i", 0.1626, 0.3252, 0]], "relaxed_in": "r²SCAN", "starting_structure": "a measured one from the Crystallography Open Database", "slab": {"atoms": 36, "thickness_A": 13.3, "surface_cell": {"a": 4.53, "b": 7.78, "gamma": 73.1}}}, "values": {"surface_energy_J_per_m2": 2.14, "work_function_eV": 4.72, "tensile_surface_stress_averaged_over_directions_N_per_m": 2.5, "outer_atoms_move_out_from_slab_middle_A": {"Si": -0.11}}, "measured": ["The measured work function is 4.63 eV, on a bulk sample (quoted by Drummond, 1999).", "A measured value depends on the face, and on how clean and flat the surface was.", "Measured on VSi2 (P6222): work function 3.2 eV (298 K)."], "ground_state": {"method": "r²SCAN", "program": "dft", "energy_above_hull_meV_per_atom": 0, "magnetic_order": "ferromagnetic", "kind_of_order_is_decided_in_this_method": false}, "notes_on_the_results": {"notes": ["The slab loses the crystal's weak moments, of up to 0.18 μB, so its energy is counted from the crystal without them.", "Another cut of this face gives 2.3 J/m², as the mean of its two sides.", "The remaining notes are on the crystal's structure and ground state.", "The magnetic order is undecided, since the lowest states are too close to rank with confidence. DFT often gives a metal weak moments that the real one lacks, so this one's may not be real."]}, "run_times": {"this_property": ["The learned potential PET-OMat, first guess at the structure, which DFT may not use (9 atoms): 7 s on 4 vCPUs (Intel Xeon).", "The learned potential PET-OMat, screening and relaxations of candidate slabs, 4 runs (at most 96 atoms): from 24 s (1 face) to 88 s (14 faces) on 16 vCPUs, summing to 3.0 min.", "r²SCAN relaxation in a fixed cell, 6 runs (spin-polarised, cell with vacuum): from 67 s (18 atoms, 64 k-points, 4 steps) to 24 min (36 atoms, 64 k-points, 5 steps) on 16 vCPUs, summing to 68 min.", "r²SCAN single point, 13 runs: from 34 s (9 atoms, 1,584 k-points, spin-polarised) to 10 min (54 atoms, 60 k-points, spin-polarised, cell with vacuum) on 16 vCPUs (AMD EPYC), summing to 49 min.", "r²SCAN single point (9 atoms, 1,680 k-points): 2.8 min on 4 vCPUs (Intel Xeon).", "Together these used 32 vCPU-hours.", "These runs were for 5 cuts of its faces together."]}}